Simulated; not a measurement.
{"film": "NiAl", "face": "NiAl(110)", "precursor": "Ni(acac)2", "co_reactants": ["Al(CH3)3"], "abbreviations": {"Hacac": "acetylacetone (enol), C5H8O2", "acac": "acetylacetonate, C5H7O2"}, "about": "A calculated cycle of thermal atomic layer deposition (ALD), in growth on one face of the film itself, so it says nothing of nucleation on another material. Its values are calculated, and use a measurement only where they say so. The precursor and the process may never have been tried, and volatility wasn't calculated. * marks an adsorbed species, (g) a gas and (s) a solid. Formulas show which atoms are joined, and no multiple bonds.", "caveat": "In rev-vdW-DF2's tests of this slab with Cl, CO and an adatom, a finer k-mesh than the energies' moved an energy of adsorption by up to 0.02 eV (1.2%), a wider cell (where the site was the same) by 0.01 eV (1.1%), and more held layers by 0.04 eV (2.9%), where the percentages are of those energies' mean size.", "series": ["Thermal ALD on NiAl(110) with Al(CH3)3, in which the metal's precursor changes", "Thermal ALD on NiAl(110) from Ni(acac)2, in which the co-reactant changes", "Thermal ALD from Ni(acac)2 and Al(CH3)3, in which the film or its face changes"], "conditions": "Ni(acac)2 at 10 Pa for 2 s, then Al(CH3)3 at 100 Pa for 10 s, each followed by 5 s in vacuum. Single Al(CH3)3 units are in equilibrium with larger molecules, which are taken to land as such units with no barrier.", "method": {"slab": "The slab was cut from the crystal at rev-vdW-DF2's lattice (a = 2.881 Å), and is 6.2 Å thick, with its lowest 50% of atoms held and Al and Ni outermost. In rev-vdW-DF2 it had the lowest surface energy of 8 endings of 5 low-index faces that aren't polar, each in its smallest cell, at chemical potentials midway between those of the film's equilibria with its two neighbouring solids.", "dft": "Plane-wave PAW DFT in our DFT code. Each adsorbed fragment and each step was calculated alone on a slab about 11 to 14 Å wide. Learned potentials proposed poses and paths, and rev-vdW-DF2 gave the structures and the adsorbates' harmonic vibrations. r²SCAN+rVV10, optB88-vdW and RPBE are single points on those. optB88-vdW is close kin to rev-vdW-DF2, so their agreement shows little. RPBE has no dispersion, and can leave a molecule unbound on those structures, which acts as a false barrier to its landing, so its kinetics means little for bulky precursors.", "network": "The steps were listed by rule: the loss of each ligand, the scissions of small fragments, chosen transfers of H and of ligands, and the ways to volatile products. A step outside that list may be faster. A metal complex or silane that any of our cycles doses is taken only in the pose in which it lands, even where a step makes it on the face. Some have a form that is lower by 0.2 to about 2 eV, so such a step can be far too slow. A larger ligand breaks down only by the one or two routes that a rough search with the learned potential PET-MAD found easiest, and takes H in one order. That choice matters: for one Ru precursor, adding other cycles' carbon fragments cut the growth 7 to 600 times, and the precursor's own deposition thousands of times. The co-reactant by itself runs on all this cycle's steps, which depend on the precursor's ligands, so its own deposit, and whether growth counts as self-limited, can differ greatly between cycles on one face.", "rates": "Harmonic transition-state theory, on the adsorbates' own modes less a saddle's lowest, with those under 50 cm⁻¹ raised to that, and ideal gases with their full entropy. There's no tunnelling, and equivalent paths count once. Diffusion and a molecule's landing in its adsorbed state are assumed to have no barrier. An atom joins or leaves a solid, with no barrier, as a bare adatom. On a flat face a lone one usually lies well above the solid, so the last ligand may leave more easily at a real step or island. A metal atom can also do so with one of the face's O, as at a kink, and in a further run with one halogen. Either can give etching, which may or may not be real. Where DFT's layers of a compound film's own elements, or of Al or Zn, gather into islands, atoms also pass straight between those and the solids, which can speed etching as well as growth, though a step's values are a lone adatom's. Other atoms first have to leave theirs.", "simulation": "Our own mean-field rate equations, with 15 sites a nm² and nothing fitted to measurements, ran from the clean face for up to 100 cycles. Residues can go on building up for thousands, so even a growth that isn't marked as still changing may later fall, or stop. By-products never return, one with a metal, Si or B but no C or H leaves no faster than its vapour pressure in that functional allows (where it isn't also a reactant, and the calculated solids and 100 Pa of O2 can make it up; RPBE's is often many powers of ten above the others', and can give false etching), and the face keeps its structure. In a cycle, residues stay on top and block the face, and a solid that their chemical potentials favour is only noted. The precursor was also run by itself, on the steps that all its cycles on this face share, and once more with its metal's carbides, nitrides, oxides and phosphides free to grow and one atomic layer of the film within reach. Any carbon of its own can also become graphite, with no barrier, in a third such run, and in no other. In those three its own O, and its N except on a nitride, are crowded as its other fragments are. No other solid has a surface of its own, so the model can miss the growth of an oxide that ends a real window. The cycles ended sooner only where they repeated exactly, or were very slow to integrate. Any others are marked as still changing if their deposit varied by over 5% plus 0.005 atoms a nm² in the last 30, unless they swing. A swing's mean can depend on the time steps. The metal and each calculated compound of the film's two elements can grow, with no barrier to nucleation or to mixing, though a bare metal atom reaches a compound only through its pure solid, and one atomic layer of the earlier film can react in each cycle, or in the whole of a reactant's run by itself. Many windows rest on that depth. Bare foreign adatoms that are under 1e-20 a site name no solid, unless the face also holds islands of them, or bare carbon chains.", "crowding": "A fragment's binding weakens as in DFT's layers of it, or of one with the same two or more atoms other than H, and steeply beyond the densest, which a small cell can make too sharp for a large ligand. Any other, and NH3, is raised by the layer's spreading pressure times its van der Waals footprint, and if it's volatile by at most its binding. Any attraction in DFT's layers is left out, unless single atoms gather into islands. A gas with a calculated vapour pressure counts as volatile above 1e-4 Pa, a sharp switch that can itself start or stop the growth. Only this cycle's own layers lend their curves, so another cycle on this face may crowd the same fragment differently. A molecule that may lie on top of the layer takes almost no room, so one that evaporates slowly can pile up past a layer. A metal complex's saddle is raised as its reactants are, and any other by the mean of its two sides. There are no hydrogen bonds between unlike species, so NH3 and H2O are hindered too much. In 5678 of our rev-vdW-DF2 calculations of a fragment or a saddle in a layer of another, made after this rule was chosen, the mean rise was 0.52 eV, and 0.80 eV by this rule, whose mean error was 0.50 eV (77% of the rises' mean size). 40% of those layers were of O, CO, Cl or F, and 75% on pure metals. A full layer can jam, since a step's products need their whole size in it, which can give a false lack of growth. Growth can be very sensitive to those sizes: making one residue 7% smaller cut one cycle's a hundredfold, and giving fragments that differ only in H their own sizes, in place of one, moved some onsets by over 200 K, in several functionals alike. The model also assumes that H crowds only H, that bare metal atoms crowd only each other, that a co-reactant's own O, N, halogen, Si, B, Al or Zn species crowd only each other (but for O beside a halide or oxide precursor), and that all the rest crowd each other. In DFT's layers those groups do crowd each other. The assumption stands in for a real layer's defects and for reactions on top of it, so the groups' amounts can add up to more than a real face holds. One further run has a single group. Where a layer was calculated in two cells, and its lone fragment binds more strongly in the wider one than in the narrower, that gain is left out, as is any smaller repulsion."}, "checks_against_measurements": ["This model missed our pass mark against published processes (70% of each outcome right, and temperatures within 50 K, better than guessing their median and 75% in order). So did an earlier version, whose cases guided its changes. It ran at its own doses, on flat faces, and is fitted to no case, but wasn't built blind to any. Growth counted, self-limited or not, at any temperature that the paper tried, unless one foreign solid stayed favoured. The figures are rev-vdW-DF2's. Its new cases are too few for a pass. Of 6 processes that grew the metal, it grew it in 3, but all of those are just old cases with one more dose. In 6 that grew an oxide or a nitride, it grew no metal, but nothing else either. For 7 precursors, its temperatures of decomposition were a mean 219 K from the published ones (42% of the absolute temperature; +162 K with its sign), or 120 K (23%; +40 K) if their carbon can become graphite, against 85 K for guessing their median. Many of the published ones are only upper bounds, and one is disputed. On the old cases, which are no test of the changes, it grew the metal in 19 of the 24 that did (RPBE in 4, and rev-vdW-DF2 in 2 if every adsorbate crowds every other), and wrongly in 3 of the 11 that didn't. It was off by 78 K (16%; +58 K) in 18 lowest reported temperatures of growth, against 47 K for guessing, and by 267 K (50%; +255 K) in 8 of decomposition, or 126 K (24%; +37 K) with graphite, against 86 K. Temperatures outside 50 to 650 °C count as those ends, and without graphite 9 of the 15 precursors didn't decompose below 650 °C. Most of the processes that grew the metal burn the ligands of Ru, Rh or Ir, and none confirms the model's growth from a chloride, or of a silicide or an aluminide.", "Against the tabulated enthalpies of 26 whole reactions of 12 precursors (halides, carbonyls and RuO₄), for each molecule of precursor, the mean absolute error was 1.57 eV (47% of the mean size) in rev-vdW-DF2, 1.59 (47%) in r²SCAN+rVV10, 1.94 (57%) in optB88-vdW and 1.76 (52%) in RPBE. Every one was too far uphill in every method, so the methods' spread doesn't show this error. VASP repeated three of them in all but RPBE, and was a further 0.05 to 0.36 eV uphill (2% to 13% of the error). In rev-vdW-DF2, 93 differences between them of over 0.3 eV (5.1 on average) were 15% off, and 95% had the right sign. So rev-vdW-DF2 missed our pass mark (0.5 eV and 15%). For 3 that burn two precursors' ligands, the mean absolute error was 5.53 eV (8.9% of the mean size) in rev-vdW-DF2, 4.46 (7.1%) in r²SCAN+rVV10, 5.67 (9.1%) in optB88-vdW and 4.88 (7.8%) in RPBE. So rev-vdW-DF2 missed our pass mark (the same).", "Against 15 barriers of small molecules on Ru, Rh, Ir and NiAl, derived from measurements (three are those of functionals that match molecular beams, one of them RPBE), the mean absolute error was 0.41 eV (46% of the mean size) in rev-vdW-DF2, 0.50 (55%) in r²SCAN+rVV10, 0.35 (39%) in optB88-vdW and 0.16 (18%) in RPBE. On average rev-vdW-DF2 put the 7 from the gas 0.56 eV (77%) too low, the 5 splittings on the surface 0.29 eV (31%) too low and the 3 recombinations 0.28 eV (22%) too high. In rev-vdW-DF2, 29 differences between them of over 0.2 eV (0.87 on average) were 58% off, and 86% had the right sign. So rev-vdW-DF2 missed our pass mark (0.2 eV and 25%, with differences under 50% off and 85% right in sign). RPBE met it. Trends between faces are barely tested. No measured case had a halogen, a precursor or a large ligand, or was on Mo or a silicide.", "Against 9 binding energies of H, O and small molecules on Ru, Rh and Ir, derived from measurements, the mean absolute error was 0.33 eV (29% of the mean size) in rev-vdW-DF2, 0.49 (43%) in r²SCAN+rVV10, 0.33 (29%) in optB88-vdW and 0.29 (25%) in RPBE. In rev-vdW-DF2, all of them were too strong. RPBE's error is mostly that of NH₃ and two alkanes, which it binds too weakly or not at all. In rev-vdW-DF2, 7 differences between them of over 0.2 eV (0.61 on average) were 25% off, and 100% had the right sign. So rev-vdW-DF2 missed our pass mark (0.2 eV and 25%, with differences under 50% off and 85% right in sign). Trends between faces are barely tested. No measured case had a halogen, a precursor or a large ligand, or was on Mo or a compound."], "this_network": {"fragments": 65, "steps": {"with a saddle": 89, "with no saddle on their lowest proposed path": 3, "with an estimated top": 1, "dropped, since a fragment of theirs falls apart by itself": 1}, "layers": 14}, "how_steps_are_given": "Each functional's list is the reaction energy and the barrier (electronic, in eV), and log10 of the rate constant per second at 200, 300 and 400 °C. All are for the bare face, and count from reactants that lie apart, so crowding changes them. A rate is the constant times each reactant's coverage, and a landing's is for one site at its dose's pressure. The bonds and the prefactor are rev-vdW-DF2's, and the prefactor goes with the electronic barrier at 300 °C. The lists of fastest steps rank only scissions, chosen transfers and desorption, and not additions or most other reverse steps, which may be faster.", "cycle": {"simulation": "rev-vdW-DF2's at 150 °C", "outcome": "self-limited growth, off the film's composition, with solid C favoured", "its mean cycle's balance for each Ni atom, to two figures, without traces but with side reactions, which an endless supply of gas can make huge": "Ni(acac)2(g) + 2 Al(CH3)3(g) → Ni(s) + 2 Al(acac)(CH3)2(g) + 0.048 CH3CCH(g) + 0.93 C2H2(g) + 1.9 H2(g)", "route": "One closed route along that cycle's net flows, for one unit of Ni. Others run beside it, so its net reaction needn't be the balance.", "net": {"reaction": "Ni(acac)2(g) + 2 Al(CH3)3(g) → Ni(s) + 2 Al(acac)(CH3)2(g) + C2H2(g) + 2 H2(g)", "electronic energy, and free energy at 200, 300 and 400 °C with each gas at 1 bar, in eV": {"rev-vdW-DF2": [-1.31, -2.65, -2.85, -3.06], "r²SCAN+rVV10": [-1.12, -2.45, -2.65, -2.87], "optB88-vdW": [-1.38, -2.71, -2.92, -3.13], "RPBE": [-0.94, -2.28, -2.48, -2.69]}, "agreement": "The functionals agree on the sign at 300 °C, where they differ by up to 0.44 eV, or 16% of its mean size.", "by_other_methods": {"about": "Enthalpy at 298 K, partly from measurement. The gases and the solid's free atoms are in each method, in Gaussians, with rev-vdW-DF2's vibrations. The atoms condense by their elements' measured enthalpies of sublimation (CRC Handbook, 2000), and a compound forms from its elements in rev-vdW-DF2. It has no spin–orbit coupling, whose lowering of a heavy atom would put deposition further downhill. No rate or simulation uses it. Against the tabulated enthalpies of 12 reductions of gaseous halides and oxides by H₂, the mean absolute error was 0.46 eV (20% of the mean size) in ωB97M-V, 0.55 (23%) in ωB97M(2) and 0.35 (15%) in CCSD(T). So ωB97M-V missed our pass mark (0.5 eV and 15%). On the 26 reactions by which the slabs' methods were checked, the mean absolute error was 0.72 eV (21% of the mean size) in ωB97M-V, 0.85 (25%) in ωB97M(2) and 0.32 (9.4%) in CCSD(T). On the 3 that burn ligands, the mean absolute error was 1.68 eV (2.7% of the mean size) in ωB97M-V, 1.68 (2.7%) in ωB97M(2) and 0.32 (2.1%) in CCSD(T) (on the 1 that gave a value). No scored case had Rh or Ir. The double hybrid ωB97M(2) can break down on Ni and Co complexes: it gives 4.0 eV for Ni(CO)4 → Ni + 4 CO, over twice CCSD(T)'s 1.9. No scored case had Co.", "enthalpy_at_25_°C_eV": {"CCSD(T)": -1.67, "ωB97M-V": -1.96, "ωB97M(2)": -1.27}}}, "doses": [{"dose": "Ni(acac)2", "sum": "Ni(acac)2(g) + 2 Al(CH3)* → Ni(s) + 2 Al(acac)(CH3)*", "steps": [{"step": "Ni(acac)2(g) → Ni(acac)2*", "rev-vdW-DF2": [-1.77, 0.0, 3.7, 3.7, 3.6], "r²SCAN+rVV10": [-2.35, 0.0, 3.7, 3.7, 3.6], "optB88-vdW": [-2.03, 0.0, 3.7, 3.7, 3.6], "RPBE": [0.06, 0.06, -2.0, -1.8, -1.6]}, {"step": "Ni(acac)2* → Ni(acac)* + acac*", "note": "Its lowest proposed path had no saddle. Any further barrier is the height of a pose on that path over the lowest one.", "rev-vdW-DF2": [-0.66, 0.27, 10.7, 11.3, 11.7], "r²SCAN+rVV10": [-0.26, 0.33, 10.1, 10.8, 11.2], "optB88-vdW": [-0.64, 0.24, 11.0, 11.5, 11.9], "RPBE": [-0.87, 0.38, 9.5, 10.3, 10.8], "log10_prefactor": 13.6}, {"step": "Ni(acac)* → Ni* + acac*", "rev-vdW-DF2": [0.27, 6.1, 7.3, 8.2], "r²SCAN+rVV10": [0.62, 1.03, 2.3, 4.2, 5.5], "optB88-vdW": [0.2, 0.6, 6.9, 7.9, 8.7], "RPBE": [0.46, 0.93, 3.3, 5.0, 6.2], "bonds_at_the_saddle": "Ni–O 2.27 Å", "log10_prefactor": 13.2}, {"step": "Al(CH3)* + acac* → Al(acac)(CH3)*", "times": "2", "note": "Its top is the highest of several saddles.", "rev-vdW-DF2": [-0.86, 0.11, 10.5, 10.6, 10.7], "r²SCAN+rVV10": [-0.86, 0.21, 9.3, 9.7, 10.0], "optB88-vdW": [-0.88, 0.1, 10.5, 10.7, 10.8], "RPBE": [-0.74, 0.37, 7.7, 8.3, 8.8], "bonds_at_the_saddle": "Al–O 2.55 Å", "log10_prefactor": 11.6}, {"step": "Ni* → Ni(s)", "reaction_energy_eV": {"rev-vdW-DF2": -0.96, "r²SCAN+rVV10": -1.2, "optB88-vdW": -0.92, "RPBE": -0.87}}]}, {"dose": "Al(CH3)3", "sum": "2 Al(acac)(CH3)* + 2 Al(CH3)3(g) → 2 Al(acac)(CH3)2(g) + 2 Al(CH3)* + C2H2(g) + 2 H2(g)", "steps": [{"step": "Al(CH3)3(g) → Al(CH3)3*", "times": "2", "rev-vdW-DF2": [-0.91, 0.0, 5.0, 4.9, 4.9], "r²SCAN+rVV10": [-1.08, 0.0, 5.0, 4.9, 4.9], "optB88-vdW": [-0.93, 0.0, 5.0, 4.9, 4.9], "RPBE": [0.05, 0.05, -0.9, -0.6, -0.3]}, {"step": "Al(CH3)3* → Al(CH3)2* + CH3*", "times": "2", "rev-vdW-DF2": [-0.11, 0.13, 11.9, 12.1, 12.2], "r²SCAN+rVV10": [-0.26, 0.06, 12.5, 12.6, 12.7], "optB88-vdW": [0.0, 0.21, 11.0, 11.4, 11.6], "RPBE": [-0.08, 0.19, 11.2, 11.6, 11.8], "bonds_at_the_saddle": "Al–C 2.90 Å", "log10_prefactor": 13.2}, {"step": "Al(CH3)2* → Al(CH3)* + CH3*", "times": "2", "rev-vdW-DF2": [0.25, 0.42, 7.2, 8.0, 8.5], "r²SCAN+rVV10": [0.08, 0.36, 7.8, 8.5, 8.9], "optB88-vdW": [0.37, 0.45, 6.8, 7.7, 8.2], "RPBE": [0.39, 0.56, 5.7, 6.7, 7.4], "bonds_at_the_saddle": "Al–C 3.01 Å", "log10_prefactor": 11.7}, {"step": "Al(acac)(CH3)* + CH3* → Al(acac)(CH3)2*", "times": "2", "note": "Its top is the highest of several saddles.", "rev-vdW-DF2": [0.05, 0.82, 1.6, 3.1, 4.1], "r²SCAN+rVV10": [0.09, 0.79, 1.9, 3.4, 4.4], "optB88-vdW": [-0.01, 0.86, 1.2, 2.7, 3.8], "RPBE": [0.76, 1.67, -7.4, -4.3, -2.2], "bonds_at_the_saddle": "Al–C 2.85 Å", "log10_prefactor": 10.3}, {"step": "Al(acac)(CH3)2* → Al(acac)(CH3)2(g)", "times": "2", "rev-vdW-DF2": [1.0, 1.0, 10.7, 12.5, 13.1], "r²SCAN+rVV10": [1.26, 1.26, 7.9, 10.2, 11.8], "optB88-vdW": [1.06, 1.06, 10.1, 12.0, 13.1], "RPBE": [-1.25, 0.0, 13.0, 13.1, 13.1], "log10_prefactor": 21.3}, {"step": "CH3* → CH2* + H*", "times": "2", "rev-vdW-DF2": [0.4, 0.87, 5.1, 6.5, 7.5], "r²SCAN+rVV10": [0.36, 0.89, 5.0, 6.4, 7.5], "optB88-vdW": [0.43, 0.92, 4.6, 6.1, 7.2], "RPBE": [0.53, 0.96, 4.2, 5.8, 6.9], "bonds_at_the_saddle": "C–H 1.88 Å", "log10_prefactor": 14.2}, {"step": "CH2* → CH* + H*", "times": "2", "rev-vdW-DF2": [-0.35, 0.29, 10.6, 11.1, 11.4], "r²SCAN+rVV10": [-0.42, 0.27, 10.8, 11.2, 11.5], "optB88-vdW": [-0.31, 0.34, 10.1, 10.6, 11.0], "RPBE": [-0.32, 0.3, 10.5, 11.0, 11.3], "bonds_at_the_saddle": "C–H 1.61 Å", "log10_prefactor": 13.6}, {"step": "2 CH* → C2H2*", "rev-vdW-DF2": [-0.52, 0.97, 2.6, 4.4, 5.7], "r²SCAN+rVV10": [-0.52, 1.05, 1.7, 3.7, 5.1], "optB88-vdW": [-0.5, 0.96, 2.7, 4.5, 5.8], "RPBE": [-0.55, 0.98, 2.5, 4.3, 5.6], "bonds_at_the_saddle": "C–C 2.20 Å", "log10_prefactor": 13.0}, {"step": "C2H2* → C2H2(g)", "rev-vdW-DF2": [2.15, 2.15, -5.3, -1.4, 1.3], "r²SCAN+rVV10": [2.46, 2.46, -8.5, -4.1, -1.0], "optB88-vdW": [2.06, 2.06, -4.3, -0.6, 2.0], "RPBE": [1.46, 1.46, 2.0, 4.6, 6.5], "log10_prefactor": 17.5}, {"step": "2 H* → H2*", "times": "2", "note": "Its top is the highest of several saddles.", "rev-vdW-DF2": [0.57, 0.78, 5.4, 6.9, 7.9], "r²SCAN+rVV10": [0.86, 0.87, 4.4, 6.1, 7.3], "optB88-vdW": [0.44, 0.78, 5.5, 7.0, 8.0], "RPBE": [0.36, 0.74, 5.8, 7.3, 8.3], "bonds_at_the_saddle": "H–H 1.26 Å", "log10_prefactor": 13.8}, {"step": "H2* → H2(g)", "times": "2", "rev-vdW-DF2": [0.04, 0.04, 11.8, 11.7, 11.6], "r²SCAN+rVV10": [0.04, 0.04, 11.8, 11.7, 11.6], "optB88-vdW": [0.05, 0.05, 11.6, 11.6, 11.5], "RPBE": [-0.01, 0.0, 12.3, 12.1, 11.9], "log10_prefactor": 12.0}]}]}, "competing_reactions": {"fastest_steps_of_each_reactant_and_ligand": {"Ni(acac)2*": [{"step": "Ni(acac)2* → Ni(acac)* + acac*", "values": "as above"}, {"step": "Ni(acac)2* + H* → Ni(acac)* + Hacac*", "note": "Its top isn't a converged saddle, but is held where a learned potential's was.", "rev-vdW-DF2": [0.13, 0.79, 2.8, 4.5, 5.7], "r²SCAN+rVV10": [0.53, 1.47, -4.4, -1.4, 0.6], "optB88-vdW": [0.3, 0.83, 2.4, 4.1, 5.4], "RPBE": [0.54, 1.06, -0.1, 2.1, 3.6], "log10_prefactor": 11.5}, {"step": "Ni(acac)2* → Ni(acac)2(g)", "rev-vdW-DF2": [1.77, 1.77, -0.8, 2.4, 4.6], "r²SCAN+rVV10": [2.35, 2.35, -6.9, -2.7, 0.3], "optB88-vdW": [2.03, 2.03, -3.6, 0.1, 2.6], "RPBE": [-0.06, 0.0, 13.0, 13.1, 13.1], "log10_prefactor": 17.9}], "Al(CH3)3*": [{"step": "Al(CH3)3* → Al(CH3)2* + CH3*", "values": "as above"}, {"step": "Al(CH3)3* → Al(CH3)3(g)", "rev-vdW-DF2": [0.91, 0.91, 8.6, 10.2, 11.2], "r²SCAN+rVV10": [1.08, 1.08, 6.8, 8.6, 9.9], "optB88-vdW": [0.93, 0.93, 8.4, 10.0, 11.0], "RPBE": [-0.05, 0.0, 13.0, 13.1, 13.1], "log10_prefactor": 18.2}], "acac*": [{"step": "acac* → CH3C(O)CC(CH3)O* + H*", "rev-vdW-DF2": [-0.05, 0.6, 7.0, 7.9, 8.5], "r²SCAN+rVV10": [-0.19, 0.53, 7.8, 8.5, 9.1], "optB88-vdW": [0.07, 0.75, 5.4, 6.6, 7.4], "RPBE": [0.21, 0.84, 4.4, 5.8, 6.7], "bonds_at_the_saddle": "C–H 1.59 Å", "log10_prefactor": 13.2}, {"step": "acac* → CH3CCHC(CH3)O* + O*", "rev-vdW-DF2": [-0.13, 0.59, 5.8, 6.7, 7.4], "r²SCAN+rVV10": [-0.24, 0.52, 6.5, 7.3, 7.9], "optB88-vdW": [-0.11, 0.58, 5.9, 6.9, 7.5], "RPBE": [0.7, 1.25, -1.3, 0.9, 2.5], "bonds_at_the_saddle": "C–O 2.04 Å", "log10_prefactor": 11.9}], "CH3*": [{"step": "CH3* → CH2* + H*", "values": "as above"}, {"step": "CH3* → CH3(g)", "rev-vdW-DF2": [1.69, 1.69, -0.5, 2.4, 4.4], "r²SCAN+rVV10": [1.69, 1.69, -0.6, 2.4, 4.4], "optB88-vdW": [1.59, 1.59, 0.5, 3.3, 5.2], "RPBE": [1.12, 1.12, 5.5, 7.4, 8.7], "log10_prefactor": 17.2}]}, "the_precursor_alone": {"about": "One dose and purge of the precursor on the clean face at 400 °C, in rev-vdW-DF2's simulation.", "gases_given_off_less_taken_up_per_nm2": {"H2(g)": 4.3, "CH3CCH(g)": 1.5, "Ni(acac)2(g)": -1.4, "CH3CCC(CH3)O(g)": 0.63, "C2H2(g)": 0.22}, "left_on_each_nm2": {"O*": 5.0, "C2*": 1.3}, "one_of_its_routes": "3/2 NiAl(s) + Ni(acac)2(g) → 1/2 Ni5Al3(s) + 2 CH3CCC(CH3)O(g) + H2(g) + 2 O*", "steps": [{"step": "Ni(acac)2(g) → Ni(acac)2*", "values": "as above"}, {"step": "Ni(acac)2* → Ni(acac)* + acac*", "values": "as above"}, {"step": "Ni(acac)* → Ni* + acac*", "values": "as above"}, {"step": "acac* → CH3C(O)CC(CH3)O* + H*", "times": "2", "values": "as above"}, {"step": "CH3C(O)CC(CH3)O* → CH3CCC(CH3)O* + O*", "times": "2", "rev-vdW-DF2": [-0.26, 0.65, 6.2, 7.3, 8.1], "r²SCAN+rVV10": [-0.39, 0.66, 6.2, 7.3, 8.1], "optB88-vdW": [-0.27, 0.68, 6.0, 7.1, 7.9], "RPBE": [0.07, 0.99, 2.7, 4.4, 5.6], "bonds_at_the_saddle": "C–O 1.81 Å", "log10_prefactor": 13.1}, {"step": "CH3CCC(CH3)O* → CH3CCC(CH3)O(g)", "times": "2", "rev-vdW-DF2": [2.66, 2.66, -8.1, -3.3, 0.1], "r²SCAN+rVV10": [2.99, 2.99, -11.6, -6.1, -2.3], "optB88-vdW": [2.63, 2.63, -7.7, -3.0, 0.4], "RPBE": [1.26, 1.26, 6.9, 9.1, 10.7], "log10_prefactor": 20.2}, {"step": "2 H* → H2*", "values": "as above"}, {"step": "H2* → H2(g)", "values": "as above"}, {"step": "Ni* → Ni(s)", "values": "as above"}, {"step": "5/2 NiAl(s) → 1/2 Ni5Al3(s) + Al*", "times": "3/5", "reaction_energy_eV": {"rev-vdW-DF2": 1.19, "r²SCAN+rVV10": 1.42, "optB88-vdW": 1.12, "RPBE": 1.33}}, {"step": "2/3 Ni(s) + Al* → 1/3 Ni2Al3(s)", "times": "3/2", "reaction_energy_eV": {"rev-vdW-DF2": -1.22, "r²SCAN+rVV10": -1.33, "optB88-vdW": -1.2, "RPBE": -1.33}}, {"step": "5/9 Ni2Al3(s) → 2/9 Ni5Al3(s) + Al*", "times": "9/10", "reaction_energy_eV": {"rev-vdW-DF2": 0.91, "r²SCAN+rVV10": 1.05, "optB88-vdW": 0.9, "RPBE": 1.02}}]}, "by_thermodynamics": {"about": "Each reactant's most favourable overall reaction by itself or with the film, whatever its rate, among the calculated solids and this network's gases, by rev-vdW-DF2's free energy at 300 °C.", "Ni(acac)2": {"reaction": "49/6 NiAl(s) + Ni(acac)2(g) → 11/6 Ni5Al3(s) + 4/3 Al2O3(s) + 13/2 C(s) + 7/2 CH4(g)", "electronic energy, and free energy at 200, 300 and 400 °C with each gas at 1 bar, in eV": {"rev-vdW-DF2": [-14.04, -14.95, -15.09, -15.22], "r²SCAN+rVV10": [-14.56, -15.47, -15.61, -15.74], "optB88-vdW": [-14.87, -15.79, -15.92, -16.05], "RPBE": [-11.12, -12.04, -12.17, -12.3]}, "agreement": "The functionals agree on the sign at 300 °C, where they differ by up to 3.75 eV, or 26% of its mean size."}, "Al(CH3)3": {"reaction": "2 NiAl(s) + Al(CH3)3(g) → Ni2Al3(s) + 3/4 C(s) + 9/4 CH4(g)", "electronic energy, and free energy at 200, 300 and 400 °C with each gas at 1 bar, in eV": {"rev-vdW-DF2": [-1.76, -2.04, -2.1, -2.16], "r²SCAN+rVV10": [-1.78, -2.06, -2.12, -2.18], "optB88-vdW": [-1.71, -1.98, -2.04, -2.1], "RPBE": [-1.58, -1.86, -1.92, -1.98]}, "agreement": "The functionals agree on the sign at 300 °C, where they differ by up to 0.20 eV, or 10% of its mean size."}}, "decomposition_in_the_gas": {"method": "Single points in Gaussian bases in our DFT code, on PBE0-D3(BJ) structures, for the single steps that a search with the learned potential OrbMol-v2 found likeliest. Saddles have transition-state theory's rates, and bonds that break without one a ceiling, from rejoining at every collision. The rates are for 10 Pa of the vapour in 100 Pa of N2, and are forward ones alone, so less is lost where the products rejoin. Surfaces, chains and routes of several steps aren't counted, and can be far faster. Against 5 measured rates of silanes' and aluminium alkyls' eliminations at high pressure, the rates were off by a mean factor of 18.1 in ωB97M-V, 19.8 in PBE0-D3(BJ) and 86.0 in r²SCAN-D4. As free-energy barriers, in ωB97M-V, 8 differences between them of over 0.2 eV (0.68 on average) were 29% off, and 100% had the right sign. So ωB97M-V missed our pass mark (tenfold, with differences under 50% off and 85% right in sign). No transition metal's rate was checked, nor the slowing at low pressure. These rates aren't in the simulation.", "Ni(acac)2": {"fastest_at_400_°C": "Ni(acac)2 → Ni(acac)(CH3) + CH3C(O)CHCO", "doubts": ["Some of these results are doubtful; see the notes after them."], "log10 of a ceiling on the calculated channels' forward rate per second at 200, 300 and 400 °C": {"ωB97M-V": [-10.2, -6.0, -3.0], "PBE0-D3(BJ)": [-9.4, -5.3, -2.4], "r²SCAN-D4": [-10.0, -4.3, -0.3], "ωB97M(2)": [-12.4, -6.2, -1.9], "CCSD(T)": [-10.5, -4.7, -0.6]}, "notes_on_the_results": {"doubts": ["The fastest channel, Ni(acac)2 → Ni(acac)(CH3) + CH3C(O)CHCO, needs a change of spin, so its real rate may be lower by many powers of ten.", "ωB97M-V's barrier of Ni(acac)2 → Ni(acac)(CH3) + CH3C(O)CHCO is 31 kJ/mol above CCSD(T)'s 192 (both electronic), so the main value is unsure."]}}, "Al(CH3)3": {"fastest_at_400_°C": "Al(CH3)3 → Al(CH3)2 + CH3", "log10 of a ceiling on the calculated channels' forward rate per second at 200, 300 and 400 °C": {"ωB97M-V": [-21.6, -14.8, -9.9], "PBE0-D3(BJ)": [-18.9, -12.6, -8.1], "r²SCAN-D4": [-17.6, -11.4, -7.1], "ωB97M(2)": [-21.1, -14.3, -9.6], "CCSD(T)": [-20.3, -13.7, -9.0]}}}}, "simulated_growth": {"about": "Simulated every 25 °C. Growth is the metal's atoms a nm² in the last cycle, and counts from 0.15. It's unlimited, as in chemical vapour deposition, if it's over 30 or if a dose of the precursor by itself still deposits over a quarter as much after 200 to 1,900 s of it, on the shared steps, which lack any traps or routes that this cycle's add. That deposit may then still be changing, by tenfold or more. What one reactant deposits otherwise is named at about that share, and etching is a net loss of the metal. Such rates assume an endless supply of gas. Self-limited growth needn't be saturated, since the cycle may clear the residues that stop a reactant by itself. A window is where growth is self-limited, the metal's share of the deposit is within 9 at.% of the film's, the precursor doesn't go on depositing with its residues, and no foreign solid is named. One is named only if it's favoured at the end of every dose (in unlimited growth, of the precursor's), among the elements and the incomplete set of compounds, nearly all binary, that were calculated. The face also has to hold over one atom a nm² of each of its foreign elements, even if only in whole ligands, so a solid may be favoured within a window too. Of several, the one that gains most for each of its atoms is named, though another may be more stable. Where the cycles swing, and no solid passes that test in all of them, one that passes it in over half of them is named. Wherever growth passed those tests as self-limited, up to five cycles were also run with the precursor's dose 100 times as long, and likewise with that of any co-reactant with Al or Zn. The precursor's part of a deposit is its metal, and that co-reactant's is all the rest. Unless that part was then under 4.5 atoms a nm², or under 7.5 times the usual growth, whole runs followed with the dose 10 and 100 times as long, and one that swings gives its mean. A rise from one length to the next is steep if each usual dose's length adds over 0.15 atoms a nm², and over a quarter of the usual growth. Growth doesn't count as self-limited where that part passes 45 atoms a nm² (80 for the precursor on a metal, with a co-reactant of Si or B, or with one of Al or Zn where the precursor alone deposits under 0.15) with or after a steep rise, even if it then levels off. Where the hundredfold dose gave under 45, but over 13.5 and over 22.5 times the usual growth, a dose 1,000 times as long was run too, which counts only if its own rise is steep. All those runs start from the clean face, which a longer dose can poison sooner, so a rise can be missed. The amounts are given up to 400 °C, and not for the further runs. All four functionals put every checked deposition from a halide, a carbonyl or RuO4 too far uphill, by about half of its enthalpy's mean size, so a lack of growth, or etching, may be false even where they agree.", "doubt": "The precursor's carbon has no sink in the model's main runs, so any that stays shuts the face, and limits the growth by assumption. A lack of deposition by the precursor alone, or a window's upper end, is therefore no sign that it's stable. In the other limit, if its carbon can also become graphite with no barrier, which may be too easy, the precursor alone still stops up to 650 °C in rev-vdW-DF2. Other residues, or fragments that don't reach bare C, can still shut the face, so that is no sign of stability either. At 150 °C in rev-vdW-DF2 the cycles don't settle, but swing, and their mean is given. Such swings need the model's uniform layer, and may not be real.", "rev-vdW-DF2": {"outcomes": {"50 to 100 °C": "no growth of NiAl, with solid C favoured", "125 to 150 °C": "self-limited growth, off the film's composition, with solid C favoured", "175 to 425 °C": "no growth of NiAl, with solid C favoured", "450 to 500 °C": "the cycles deposit an excess of the co-reactant's metal, with solid C favoured", "525 °C": "no growth of NiAl, with solid C favoured", "550 to 575 °C": "no growth of NiAl, with solid C favoured; the co-reactant by itself, from the clean face, goes on depositing its own metal", "600 to 650 °C": "the cycles deposit an excess of the co-reactant's metal, with solid C favoured; the co-reactant by itself, from the clean face, goes on depositing its own metal"}, "°C": [100, 150, 200, 250, 300, 350, 400], "Ni in a cycle": [0.018, 0.44, 0.06, 0.065, 0, 0, 0], "Al in a cycle": [0, 0, 0.042, 0.079, 0.0089, 0.051, 0.37], "Ni from the precursor alone, with no sink for its carbon": [0, 0.018, 0, 0, 0, 0, 0], "Ni from the precursor alone, if its residues can form solids, and its carbon graphite, with no barrier": [0, 0.019, 0, 0, 0, 0, 0], "still_changing_in_the_last_cycle": "125, 175, 250 to 275, 350 and 450 to 650 °C", "earlier_cycles_that_did_grow_where_the_last_doesn't,_if_ten_or_more": {"175 °C": 67, "200 °C": 19}, "where_the_layer_swings_from_cycle_to_cycle_so_that_the_last_ones'_mean_is_given": "150 °C", "C left in broken ligands by its first dose": [11, 9.0, 7.5, 5.0, 5.5, 5.7, 5.9], "at_100_°C_where_the_cycles_give_no_growth": {"left_on_each_nm2": {"O*": 4.4, "Al(CH3)*": 1.8, "CH3CCCCH3*": 1.8, "Al(acac)(CH3)*": 0.18}, "most_limiting_step": "Ni(acac)2* → Ni(acac)* + acac*, in the dose and purge of Ni(acac)2. Its barrier on the bare face is 0.27 eV. Made ten times faster both ways, it raises the growth a few cycles later from 0.018 to 0.17, the most of 13 tried that pile up no residue. Over the last 20 of 200 more cycles the mean growth is 0.32 with that haste, and 0.14 without."}}, "r²SCAN+rVV10": {"outcomes": {"50 to 400 °C": "no growth of NiAl, with solid C favoured", "425 to 500 °C": "the cycles deposit an excess of the co-reactant's metal, with solid C favoured", "525 to 600 °C": "the cycles deposit an excess of the co-reactant's metal, with solid C favoured; the co-reactant by itself, from the clean face, goes on depositing its own metal", "625 to 650 °C": "the cycles deposit an excess of the co-reactant's metal, with solid C favoured"}, "°C": [100, 150, 200, 250, 300, 350, 400], "Ni in a cycle": [0.0083, 0.11, 0, 0, 0, 0, 0], "Al in a cycle": [0, 0, 0, 0.0059, 0.022, 0.024, 0.57], "Ni from the precursor alone, with no sink for its carbon": [0, 0, 0, 0, 0, 0, 0], "Ni from the precursor alone, if its residues can form solids, and its carbon graphite, with no barrier": [0, 0, 0, 0, 0.027, 0, 0], "still_changing_in_the_last_cycle": "150, 250 to 275, 375 and 475 to 650 °C", "earlier_cycles_that_did_grow_where_the_last_doesn't,_if_ten_or_more": {"150 °C": 73, "175 °C": 23}, "C left in broken ligands by its first dose": [9.8, 11, 9.9, 7.3, 7.7, 7.6, 7.4], "at_400_°C_where_the_cycles_give_no_growth": {"left_on_each_nm2": {"Al*": 13, "Al(CH3)*": 8.1, "O*": 5.9, "CCCHCC*": 2.0}}}, "optB88-vdW": {"outcomes": {"50 °C": "no growth of NiAl, with solid C favoured", "75 to 175 °C": "self-limited growth, off the film's composition, with solid C favoured", "200 °C": "no growth of NiAl, with solid C favoured", "225 to 275 °C": "self-limited growth, off the film's composition, with solid C favoured", "300 °C": "self-limited growth, with solid C favoured", "325 to 425 °C": "no growth of NiAl, with solid C favoured", "450 to 475 °C": "the cycles deposit an excess of the co-reactant's metal, with solid C favoured", "500 to 650 °C": "the cycles deposit an excess of the co-reactant's metal, with solid C favoured; the co-reactant by itself, from the clean face, goes on depositing its own metal"}, "°C": [100, 150, 200, 250, 300, 350, 400], "Ni in a cycle": [0.32, 0.34, 0.12, 0.38, 0.4, 0, 0], "Al in a cycle": [0, 0, 0, 0.018, 0.48, 0.071, 0.21], "Ni from the precursor alone, with no sink for its carbon": [0, 0.011, 0, 0, 0, 0, 0], "Ni from the precursor alone, if its residues can form solids, and its carbon graphite, with no barrier": [0, 0.017, 0, 0, 0, 0.0084, 0], "still_changing_in_the_last_cycle": "100 to 150, 275 to 300, 425 and 500 to 650 °C", "earlier_cycles_that_did_grow_where_the_last_doesn't,_if_ten_or_more": {"200 °C": 18, "325 °C": 14}, "C left in broken ligands by its first dose": [9.8, 9.5, 7.4, 5.0, 6.0, 6.9, 7.1], "at_50_°C_where_the_cycles_give_no_growth": {"left_on_each_nm2": {"O*": 4.9, "CH3CCCCH3*": 2.0, "Al(CH3)2*": 0.14, "CH2CCHCC*": 0.052}}}, "RPBE": {"outcomes": {"50 to 125 °C": "no growth of NiAl", "150 to 325 °C": "no growth of NiAl, with solid C favoured", "350 to 375 °C": "no growth of NiAl, with solid C favoured; the co-reactant by itself, from the clean face, goes on depositing its own metal", "400 to 650 °C": "the cycles deposit an excess of the co-reactant's metal, with solid C favoured; the co-reactant by itself, from the clean face, goes on depositing its own metal"}, "°C": [100, 150, 200, 250, 300, 350, 400], "Ni in a cycle": [0, 0, 0, 0, 0, 0, 0], "Al in a cycle": [0, 0, 0, 0, 0.023, 0.44, 1.2], "Ni from the precursor alone, with no sink for its carbon": [0, 0, 0, 0, 0, 0, 0], "Ni from the precursor alone, if its residues can form solids, and its carbon graphite, with no barrier": [0, 0, 0, 0, 0, 0, 0], "atoms from Al(CH3)3 alone, in one dose after a long exposure of the clean face": [0, 0, 0, 0, 0.013, 0.28, 1.2], "still_changing_in_the_last_cycle": "500 to 575 and 650 °C", "C left in broken ligands by its first dose": [0, 0, 0, 0, 0, 0, 0], "at_375_°C_where_the_cycles_give_no_growth": {"left_on_each_nm2": {"Al*": 13, "Al(CH3)*": 4.9, "C2*": 2.4, "O*": 0.26}, "most_limiting_step": "The face is still slowly filling with C, of which the doses remove less than they bring."}}, "rev-vdW-DF2, if every adsorbate crowds every other": {"50 °C": "no growth of NiAl, with solid Al2O3 favoured", "75 to 100 °C": "no growth of NiAl, with solid C favoured", "125 to 650 °C": "no growth of NiAl, with solid Al2O3 favoured"}}, "one_simulated_cycle": {"about": "The mean of the last 25 of the 100 cycles, which swing, of rev-vdW-DF2's simulation at 150 °C, on each nm². Only the largest amounts are given.", "doses": [{"dose": "Ni(acac)2", "gases_given_off_less_taken_up": {"Ni(acac)2(g)": -0.44, "Al(CH3)3(g)": 0.13, "Al(acac)(CH3)2(g)": 0.024, "H2(g)": 0.01, "CH3CCC(CH3)O(g)": 0.0072}, "left_after_its_purge": {"O*": 7.7, "Al(acac)(CH3)*": 1.2, "Al(CH3)*": 0.62, "Al(acac)*": 0.35, "Ni*": 0.31, "CH3CCCCH3*": 0.3}, "change_in_solids": {"Ni(s)": 0.44}}, {"dose": "Al(CH3)3", "gases_given_off_less_taken_up": {"Al(CH3)3(g)": -0.99, "Al(acac)(CH3)2(g)": 0.83, "H2(g)": 0.81, "C2H2(g)": 0.41, "CH3CCH(g)": 0.02, "CH4(g)": 0.019, "CH3(g)": 0.0062}, "left_after_its_purge": {"O*": 7.7, "Al(CH3)*": 1.6, "Al(acac)(CH3)*": 0.63, "Ni*": 0.31, "CH3CCCCH3*": 0.29, "CCCHCC*": 0.072}, "change_in_solids": {}}]}, "simulated_window_up_to_400_°C": {"rev-vdW-DF2": "none", "r²SCAN+rVV10": "none", "optB88-vdW": "none", "RPBE": "none", "agreement": "No functional has one.", "rev-vdW-DF2, if every adsorbate crowds every other": "none", "self-limited growth, without the window's other conditions": {"rev-vdW-DF2": "125 to 150 °C", "r²SCAN+rVV10": "none", "optB88-vdW": "75 to 175 and 225 to 300 °C", "RPBE": "none"}}}